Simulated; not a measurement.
{"formula": "Ba6SnNb4O18", "space_group": "R-3m", "property": "surface energy and band edges", "of": {"face": "(0 0 0 1)", "termination": "Ba, with 3 O at 0.49 Å beneath it as cut"}, "method": {"name": "r²SCAN on a slab, with HSE06 for the band edges that are marked so", "program": "dft", "known_error": "In our tests on ten faces, ionisation energies were on average 0.4 eV off in HSE06 and 0.8 in r²SCAN, and up to 1.1 and 1.7 too low (MgO), and seven faces' affinities 0.3 and 0.4 eV off on average, and up to 0.9 and 1.2; the surface energy is untested."}, "notes": ["The cut breaks 20.5 Ba–O (2.77 Å) bonds per nm², for the two new faces together.", "The slab is bare and stoichiometric. A learned potential (PET-OMat) chose its cut and starting positions, from which r²SCAN relaxed it, with its middle held. A reconstruction may have been missed.", "The values leave out spin–orbit coupling.", "The remaining notes are on the crystal's structure and ground state.", "In a wide-gap oxide of Ti, V, Nb, Ta, Mo or W, the gap in r²SCAN is typically 0 to 15% below the measured edge of absorption, by our tests."], "values": {"surface_energy_J_per_m2": 0.65, "ionisation_energy_eV": 5.13, "electron_affinity_eV": 1.37, "ionisation_energy_hse06_eV": 5.9, "electron_affinity_hse06_eV": 1.13, "gap_at_face_eV": 3.77, "tensile_surface_stress_averaged_over_directions_N_per_m": 0.0, "outer_atoms_move_out_from_slab_middle_A": {"Ba": -0.24}}, "structure": {"cell": {"a": 5.816, "c": 42.607}, "sites": [["Ba", "6c", 0, 0, 0.086], ["Ba", "6c", 0, 0, 0.1864], ["Ba", "6c", 0, 0, 0.3614], ["Sn", "3a", 0, 0, 0], ["Nb", "6c", 0, 0, 0.2762], ["Nb", "6c", 0, 0, 0.4492], ["O", "18h", 0.1635, 0.8365, 0.6944], ["O", "18h", 0.1636, 0.8364, 0.2521], ["O", "18h", 0.1634, 0.8366, 0.5313]], "relaxed_in": "r²SCAN", "starting_structure": "a calculated one from the Materials Cloud three-dimensional crystals database, as copied in the data set Massive Atomic Diversity", "slab": {"atoms": 58, "thickness_A": 28.4, "surface_cell": {"a": 5.82, "b": 5.82, "gamma": 120.0}}}, "ground_state": {"method": "r²SCAN", "program": "dft", "energy_above_hull_meV_per_atom": 0, "magnetic_order": "none"}, "run_times": {"this_property": ["The learned potential PET-OMat, first guess at the structure, which DFT may not use (29 atoms): 14 s on 4 vCPUs (AMD EPYC).", "The learned potential PET-OMat, screening and relaxations of candidate slabs, 4 runs: from 2.0 min (at most 128 atoms, 1 face) to 7.2 min (at most 128 atoms, 12 faces) on 16 vCPUs, summing to 17 min.", "r²SCAN relaxation in a fixed cell, 8 runs (cell with vacuum): from 10 s (29 atoms, 9 k-points, 5 steps) to 2.9 min (145 atoms, 3 k-points, 7 steps) on 16 vCPUs, summing to 9.5 min.", "r²SCAN single point, 4 runs (29 atoms): from 17 s (9 k-points, cell with vacuum) to 40 s (48 k-points) on 4 vCPUs (Intel Xeon), summing to 94 s.", "r²SCAN single point, 13 runs: from 21 s (58 atoms, 16 k-points, cell with vacuum) to 2.9 min (145 atoms, 8 k-points, cell with vacuum) on 16 vCPUs, summing to 16 min.", "r²SCAN single point with band energies, 4 runs (cell with vacuum): from 30 s (58 atoms, 16 k-points, bands at 12 k-points) to 7.0 min (145 atoms, 8 k-points, bands at 12 k-points) on 16 vCPUs, summing to 13 min.", "r²SCAN single point with band energies, 2 runs (29 atoms, bands at 1 k-point): 8 s (16 k-points) and 9 s (25 k-points) on 4 vCPUs (Intel Xeon).", "HSE06 single point with band energies (29 atoms, 16 k-points, bands at 5 k-points): 33 s on 16 vCPUs (AMD EPYC).", "HSE06 single point, 4 runs (cell with vacuum): from 33 s (29 atoms, 9 k-points) to 5.9 min (87 atoms, 3 k-points) on 16 vCPUs, summing to 12 min.", "Together these used 18 vCPU-hours.", "These runs were for 4 cuts of its faces together."]}}